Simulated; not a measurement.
{"formula": "K3Sr2NpS6", "space_group": "C2/m", "property": "band gap", "method": {"name": "HSE06, without phonons or spin–orbit coupling", "program": "dft", "known_error": "We have no test on such magnets, and in our tests on four magnetic dioxides of actinides HSE06 missed the measured gap by 0.3 eV on average."}, "notes": ["Whether the gap is direct is judged in the zone of the magnetic cell, which is twice as large as the crystal's primitive cell and folds its bands.", "Spin–orbit coupling, which is left out, splits a partly filled f shell, and may change this gap markedly.", "The remaining notes are on the crystal's structure and ground state.", "A partly filled 5f shell has several states in r²SCAN, and a calculation can end in one that is up to 0.1 eV per atom above the lowest, with another gap and another ranking of the magnetic orders.", "The ground state's moments on neptunium are the spins alone, without the orbital moments that spin–orbit coupling brings. The real moments on neptunium, and their order, may be quite different, or they may vanish.", "r²SCAN puts the filled 5f levels of neptunium too high and the empty ones too low, so the real gap may be much wider than r²SCAN's.", "r²SCAN+rVV10 can choose the wrong magnetic order, or give one to a crystal that really has none."], "values": {"band_gap_eV": 2.01, "gap_type": "indirect", "least_direct_gap_eV": 2.05, "band_gap_with_spin_orbit_eV": null}, "structure": {"cell": {"a": 7.274, "b": 12.593, "c": 7.646, "beta": 108.59}, "sites": [["K", "2a", 0, 0, 0], ["K", "4g", 0, 0.3275, 0], ["Sr", "4h", 0, 0.1666, 0.5], ["Np", "2d", 0, 0.5, 0.5], ["S", "4i", 0.2733, 0, 0.7091], ["S", "8j", 0.2202, 0.3501, 0.7101]], "relaxed_in": "r²SCAN+rVV10", "starting_structure": "a calculated one from the Alexandria database"}, "ground_state": {"method": "r²SCAN+rVV10", "program": "dft", "energy_above_hull_meV_per_atom": 18, "band_gap_eV": 0.84, "band_gap_with_spin_orbit_eV": 0.84, "magnetic_order": "antiferromagnetic"}, "notes_on_the_results": {"notes": ["HSE06 with spin–orbit coupling isn't set up here for magnets. The change that the coupling makes in r²SCAN+rVV10 would leave a gap of 2.02 eV, but what it does to this partly filled shell there needn't hold in HSE06."]}, "run_times": {"this_property": ["HSE06 single point with band energies, 2 runs (24 atoms, 12 k-points, bands at 5 k-points, spin-polarised): 8.4 to 10 min each on 32 vCPUs.", "PBEsol+U single point, 2 runs (24 atoms, 4 k-points, spin-polarised): 16 to 87 s each on 4 vCPUs (Intel Xeon).", "PBEsol+U single point (24 atoms, 4 k-points, spin-polarised): 36 s on 16 vCPUs (AMD EPYC).", "PBEsol+U search for the lowest filling of the orbitals (24 atoms, 4 k-points, spin-polarised, light settings): 6.5 min on 4 vCPUs (Intel Xeon).", "Together these used 11 vCPU-hours."]}}